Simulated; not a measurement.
{"formula": "Ba3Pt8Zn", "space_group": "R3m", "property": "orbital make-up of the electronic states", "method": {"name": "r²SCAN, with Löwdin's projections of the states", "program": "our DFT code", "known_error": "In our tests on 61 crystals, our DFT code and VASP agreed within 0.05 eV on a centre and 1 point on a share nine times in ten, but another choice of orbitals often changes a share by 10 to 60% of itself, and typically moves a centre by 0.1 eV, or by 0.3 for an early metal's d and 0.7 for a metal's p."}, "notes": ["Our DFT code projects the states on free atoms' orbitals, made orthogonal by Löwdin's method, and our own script averages over energy, so counts and shares are approximate.", "A shell's centre is the mean energy of the middle 80% of its filled states, over all its element's atoms, and its marks are the means around their 10% and 90% points. Its count includes its share of the bonds, so a formally empty shell has one too.", "In our tests against measurement (in arXiv:1505.05245 and arXiv:2007.11150), r²SCAN put the d states of Zn and Cd 1.6 to 3.2 eV too high.", "Energies are from the Fermi level, and states are counted down to −12 eV, or −17 for Ba 5p and Zn 3d. A shell may have gaps between its marks, so its centre is a mean and needn't be a level. Weight in a distant band can pull a mark far out, and the centre too.", "Densities of states are of both spins, and are converged to about 5%, except beside narrow peaks and in dips. Those at the Fermi level are averaged over about 0.1 eV, so beside a steep edge they take in its tail.", "The rest of the states lies in shells that aren't named, such as most elements' outer s, or in no orbital, as between the atoms. Most metals' empty p shells aren't projected on, so their neighbours' counts and shares take in part of that weight.", "The empty d shell of Ba is projected on for the shares, and not for the counts.", "The d shell of Ba is wide enough to take in part of the neighbours' states, so its weight at the Fermi level can be too high.", "These states are calculated without spin–orbit coupling, which would split Ba 5p and Pt 5d."], "caution": "The crystal's structure or ground state is in some doubt; see the notes after the results.", "structure": {"cell": {"a": 5.579, "c": 27.104}, "sites": [["Ba", "3a", 0, 0, 0], ["Ba", "3a", 0, 0, 0.1281], ["Ba", "3a", 0, 0, 0.5112], ["Pt", "3a", 0, 0, 0.3142], ["Pt", "3a", 0, 0, 0.8156], ["Pt", "9b", 0.1659, 0.8341, 0.9011], ["Pt", "9b", 0.1683, 0.8317, 0.3962], ["Zn", "3a", 0, 0, 0.6457]], "relaxed_in": "r²SCAN", "starting_structure": "a guess, made by putting other elements into a known structure and scaling its cell"}, "values": {"filled_shells": {"Ba 5p": {"electrons_per_atom": 6.0, "centre_eV": -12.94, "lower_mark_eV": -13.8, "upper_mark_eV": -10.9}, "Pt 5d": {"electrons_per_atom": 9.1, "centre_eV": -2.78, "lower_mark_eV": -4.8, "upper_mark_eV": -1.1}, "Zn 3d": {"electrons_per_atom": 10.0, "centre_eV": -6.99, "lower_mark_eV": -7.1, "upper_mark_eV": -6.8}}, "states_at_the_fermi_level_per_eV_per_atom": 0.35, "mean_states_per_eV_per_atom_in_ranges_from_the_fermi_level": {"−1.5 to 0 eV": 0.88, "−0.3 to 0 eV": 0.57, "0 to 0.3 eV": 0.29, "0 to 1.5 eV": 0.31}, "shares_at_the_fermi_level_percent": {"Pt 5d": 77, "Ba 5d": 9, "the rest": 15}, "states_at_the_fermi_level_per_eV_per_atom_of_its_element": {"Ba 5d": 0.12, "Pt 5d": 0.4, "Zn 3d": 0.002}}, "ground_state": {"method": "r²SCAN", "program": "our DFT code", "energy_above_hull_meV_per_atom": 86, "magnetic_order": "none"}, "notes_on_the_results": {"notes": ["Within 1.5 eV of the Fermi level the density of states, per eV and atom and averaged over about 0.1 eV, is highest (2.80) at the lower end of that range. Within 1.5 eV of the Fermi level it is lowest (0.20) at +1.10 eV.", "The remaining notes are on the crystal's structure and ground state.", "The crystal's relaxation moved far from the starting structure."]}, "run_times": {"this_property": ["Our DFT code, r²SCAN single point with density of states, 2 runs (12 atoms, 8×8×8 k-mesh, 14×14×14 k-mesh for the density of states): 75 to 90 s each on 16 vCPUs (AMD EPYC).", "Of these, the runs added for the analysis of the shells (methods run: r²SCAN) used 24 vCPU-minutes.", "Of these, the runs added for the analysis of the Fermi level (methods run: r²SCAN) used 20 vCPU-minutes.", "A calculation may also rest on runs that weren't added for it."]}}